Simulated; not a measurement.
{"formula": "BaCeNiS3", "space_group": "Cmcm", "property": "relaxed structure and formation energy", "method": {"name": "r²SCAN", "program": "dft", "known_error": "On compounds other than oxides and halides in our tests, it missed measured formation enthalpies by 0.06 eV per atom and volumes by 1.6% on average. Its competing phases and elements may have used any of our builds. Put on one zero, their energies agreed within 0.13 meV per atom in nine of ten, but about one magnetic run in fifty ended in another state."}, "notes": ["A learned potential took the relaxation's first steps, and DFT finished it. No distortion of lower symmetry was looked for, except any that an order of spins or orbitals brings, so the crystal may be unstable against one.", "The hull is built from a list of measured and predicted phases of these elements, in the same method. Most of those were relaxed by a learned potential and then loosely by DFT, which in a few left the potential's cell as it was.", "In our tests the cohesive energies of 22 transition metals missed by 0.4 eV per atom on average, and a compound carries its elements' errors in proportion.", "A label such as S1 counts that element's sites, in the structure's order.", "Our list of phases has no other structure of this formula, so none was compared.", "r²SCAN leaves the 4f electron of trivalent Ce at the Fermi level, which can make an insulator a metal. A partly filled 4f shell has several states in r²SCAN, and a calculation can end in one that is up to 0.1 eV per atom above the lowest.", "r²SCAN's large moments can open a gap in a chalcogenide or pnictide of Fe, Co or Ni that is really a metal, as FeSe is, though a real gap may also be over twice as wide.", "r²SCAN can choose the wrong magnetic order, or give one to a crystal that really has none.", "The moment on Ce is the spin alone, without the orbital moment, which opposes the spin and is usually larger."], "structure": {"cell": {"a": 4.005, "b": 13.525, "c": 10.334}, "sites": [["Ba", "4c", 0, 0.2596, 0.25], ["Ce", "4a", 0, 0, 0], ["Ni", "4c", 0, 0.5295, 0.25], ["S", "4c", 0, 0.9382, 0.25], ["S", "8f", 0, 0.3678, 0.5739]], "relaxed_in": "r²SCAN", "before_relaxation": {"source": "a calculated one from the Alexandria database", "space_group": "Cmcm", "cell": {"a": 4.013, "b": 13.511, "c": 10.341}, "sites": [["Ba", "4c", 0, 0.2595, 0.25], ["Ce", "4a", 0, 0, 0], ["Ni", "4c", 0, 0.5298, 0.25], ["S", "4c", 0, 0.9395, 0.25], ["S", "8f", 0, 0.3683, 0.5721]]}}, "values": {"formation_energy_eV_per_atom": -1.907, "energy_above_hull_meV_per_atom": 20, "cohesive_energy_eV_per_atom": 5.16, "band_gap_eV": 0.1, "gap_is_direct": false, "least_direct_gap_eV": 0.2, "density_g_per_cm3": 5.13, "volume_Å3_per_atom": 23.32, "magnetic_order": "ferrimagnetic", "kind_of_order_is_decided_in_this_method": true, "net_moment_μB_per_formula_unit": 0.0, "dimensions_of_bonding": 3, "is_polar": false, "nearest_neighbours_Å": {"Ni–S": 2.29, "Ce–S": 2.72, "Ba–S": 3.14}, "neighbours": {"Ba": "8 S (2 at 3.14, 4 at 3.21 and 2 at 3.65 Å) and 3 Ni (1 at 3.65 and 2 at 3.70 Å) [1 more S at 4.35 Å]", "Ce": "6 S (2 at 2.72 and 4 at 2.79 Å) and 4 Ni at 3.29 Å [CeS₆ octahedron, angles 86 to 94°]", "Ni": "4 S (2 at 2.29 and 2 at 2.35 Å) and 4 Ce at 3.29 Å [NiS₄ tetrahedron, angles 105 to 117°]", "S1": "2 Ni at 2.35 Å (117° apart), 2 Ce at 2.72 Å and 2 Ba at 3.14 Å", "S2": "1 Ni at 2.29 Å, 2 Ce at 2.79 Å and 3 Ba (2 at 3.21 and 1 at 3.65 Å)"}, "lowest_mixture_of_other_formulas": [{"formula": "BaCe2S4", "space_group": "Pnma", "share_of_atoms": 0.583, "formation_energy_eV_per_atom": -2.456, "structure_is_by_analogy": true}, {"formula": "Ni3S2", "space_group": "R32", "share_of_atoms": 0.208, "formation_energy_eV_per_atom": -0.432, "structure_is_from": "the Materials Project"}, {"formula": "BaS", "space_group": "Fm-3m", "share_of_atoms": 0.167, "formation_energy_eV_per_atom": -2.428, "structure_is_from": "the Materials Project"}, {"formula": "Ni", "share_of_atoms": 0.042}], "energy_above_that_mixture_meV_per_atom": 20}, "notes_on_the_results": {"notes": ["Through its 8 S, Ba shares faces with 2 Ba, edges with 4 Ba, 6 Ce and 3 Ni, and corners with 4 Ce and 4 Ni. Through its 6 S, Ce shares edges with 6 Ba, 2 Ce and 4 Ni, and corners with 4 Ba and 2 Ce (Ce–S–Ce 144°). Through its 4 S, Ni shares edges with 3 Ba and 4 Ce, and corners with 4 Ba and 2 Ni (Ni–S–Ni 117°).", "The formation energy is relative to bcc Ba, fcc Ce, ferromagnetic fcc Ni and orthorhombic S₈.", "The relaxed crystal is itself among the listed phases, one from Alexandria.", "The band gap is indirect, from the zone-boundary point k = (0, 1, 0) to a point near k = (0.43, 0.06, 0.04). Both edges of the gap belong to the spin of the positive moments. The least direct gap within one spin lies at the zone-boundary point k = (0, 1, 0). Here k is in the reciprocal axes of the conventional cell."]}, "run_times": {"relaxation_and_ground_state": ["The learned potential PET-OMat, first guess at the structure, which DFT may not use (12 atoms): 9 s on 4 vCPUs (AMD EPYC).", "r²SCAN single point, 8 runs: from 13 s (12 atoms, 40 k-points, light settings) to 58 s (12 atoms, 144 k-points, spin-polarised) on 4 vCPUs (Intel Xeon), summing to 4.3 min.", "r²SCAN single point, 5 runs (spin-polarised): from 6 s (24 atoms, 24 k-points, light settings) to 31 s (24 atoms, 72 k-points) on 16 vCPUs, summing to 87 s.", "r²SCAN relaxation (12 atoms, 80 k-points, spin-polarised, 5 steps): 39 s on 16 vCPUs (Intel Xeon).", "r²SCAN single point, 4 runs (spin-polarised, light settings): from 51 s to 9.3 min (both of those: 12 atoms, 40 k-points) on 4 vCPUs (Intel Xeon), summing to 17 min.", "r²SCAN single point with band energies, 2 runs (12 atoms, 144 k-points, spin-polarised): 11 s (bands at 26 k-points) and 26 s (bands at 100 k-points) on 16 vCPUs.", "Together these used 2.1 vCPU-hours."]}}